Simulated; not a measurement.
{"material": "amorphous Zr₀.₇Nb₀.₃O₂.₁₅ on SiGe₃", "family": "amorphous insulators on silicon, germanium and other cubic channels", "design": {"channel": "SiGe3", "host": "Zr", "guest": "Nb", "share": 0.3, "nitrogen": 0}, "what": "one periodic stack of amorphous Zr₀.₇Nb₀.₃O₂.₁₅ and SiGe₃(001), with two interfaces", "formula": "Nb12Zr28Ge64O102Si24", "method": "A stack is periodic, with two abrupt interfaces on SiGe₃(001), and has no native oxide, interlayer, hydrogen or fixed charge. The insulator has just enough extra anions to take the electrons of the faces' cut bonds. The channel is an unstrained, ordered cell of eight atoms, and not a random alloy. The insulator was melted and quenched between the faces by the learned potential PET-MAD, with every mass set to 25 u, under restraints that keep the channel whole, its back bonds free of anions, the anions apart and the film unpolarised. Then r²SCAN relaxed it for up to about eight steps at one k-point, with the channel's inner planes held, and lined up the two sides by the potentials at their atoms. The insulator's edges are medians over 6 cells of the glass alone, which PET-MAD quenched and r²SCAN relaxed. They are from PBE0 with 1/ε∞ of exact exchange, in one snapshot of PET-MAD's zero-point and 300 K vibrations. The channel's edges are HSE06's at r²SCAN's lattice, with the valence edge raised as spin–orbit coupling raises r²SCAN's. The code is our DFT code, but for the channel's lattice and spin–orbit shift and the glass's ε∞, which are VASP's.", "check_against_measurements": {"summary": "This method failed its check, against internal photoemission from one group on 12 channels and photoemission from seven groups on silicon. Between channels, a change in the insulator's conduction edge over the channel's valence edge was 0.68 eV off (root mean square), where 0.5 was allowed and predicting no change gives 0.70. A change of insulator was 0.69 eV off for electrons, against 0.64, and 0.87 for holes, against 0.92. Without silica, both were about twice as far off as predicting no change. Against internal photoemission, the conduction edges of insulators other than silica lay 0.5 eV too low on silicon, on average, and 0.5 eV too high on germanium. Barriers for holes were 0.7 eV too high on average, and Al₂O₃'s and HfO₂'s on silicon 0.9 to 2.3 eV too high. Nine of the alloy channels weren't compared, SiGe among them. The channel's gap, which the barrier for electrons subtracts, is unchecked, as are the density, the permittivity and the bonds.", "properties": {}}, "caveats": ["The potential feels no long-range field, and it sets where the ions near the interface end up, and so the interface's dipole. Melting eight pairs again in r²SCAN moved their mean barriers by up to 0.7 eV, and the standard errors leave that out.", "A stack has a gap if r²SCAN gives it over 0.3 eV at its one k-point. The others are averaged in, and the mean is unsound if they are the majority.", "By our own rule, a cell is partly crystallised if its cations' strongest Bragg peak is over half a perfect crystal's. Glassy ones have 0.15 to 0.4 of it, and some lie between.", "The hybrid's gaps of these glasses can miss those of real films by about 2 eV either way. Silica's is 9.9 eV against a measured 8.9 (Afanas'ev and Stesmans, 2000)."], "this_stack": {"electron_barrier_ev": 1.034, "hole_barrier_ev": 3.203, "r2scan_gap_at_one_k_point_ev": 1.095}, "mean_of_all_stacks": {"electron_barrier_ev": 1.269, "hole_barrier_ev": 2.968, "percent_with_a_gap": 100.0}, "partly_crystallised": false, "strongest_bragg_peak_of_the_cations": 0.254, "mean_atom_of_the_channel_faces": {"bonds_to_insulator_anions": 2.062, "bonds_to_insulator_cations": 0.0, "bonds_along_the_face": 0.0, "share_with_under_four_bonds": 0.0}, "largest_force_left_ev_angstrom": 0.092, "quench_ps": 13.8, "structure_from_learned_potential": {"lattice_angstrom": [[11.229, 0.0, 0.0], [0.0, 11.229, 0.0], [0.0, 0.0, 36.285]], "sites_fractional": [["Ge", 0.9744, 0.9837, 0.3859], ["Ge", 0.2606, 0.2788, 0.3866], ["Ge", 0.0241, 0.5144, 0.3893], ["Ge", 0.2211, 0.7338, 0.3847], ["Ge", 0.5264, 0.0257, 0.3867], ["Ge", 0.7361, 0.2266, 0.3809], ["Ge", 0.4868, 0.4726, 0.3896], ["Ge", 0.7717, 0.767, 0.3868], ["Ge", 0.3683, 0.1251, 0.3504], ["Ge", 0.3753, 0.6195, 0.3509], ["Ge", 0.8691, 0.1131, 0.3429], ["Ge", 0.8743, 0.6173, 0.3498], ["Si", 0.1283, 0.3838, 0.346], ["Si", 0.1198, 0.8794, 0.3476], ["Si", 0.6239, 0.3742, 0.3476], ["Si", 0.6286, 0.8766, 0.3488], ["Si", 0.2483, 0.9987, 0.311], ["Si", 0.2517, 0.5032, 0.3093], ["Si", 0.7438, 0.9924, 0.3075], ["Si", 0.7481, 0.4974, 0.3108], ["Ge", 0.0009, 0.2512, 0.3102], ["Ge", 0.9983, 0.7485, 0.3104], ["Ge", 0.4976, 0.2491, 0.3104], ["Ge", 0.4998, 0.7502, 0.312], ["Ge", 0.1264, 0.1236, 0.2708], ["Ge", 0.3736, 0.3764, 0.2708], ["Ge", 0.1264, 0.6236, 0.2708], ["Ge", 0.3736, 0.8764, 0.2708], ["Ge", 0.6264, 0.1236, 0.2708], ["Ge", 0.8736, 0.3764, 0.2708], ["Ge", 0.6264, 0.6236, 0.2708], ["Ge", 0.8736, 0.8764, 0.2708], ["Ge", 0.0014, 0.9986, 0.2312], ["Ge", 0.2486, 0.2514, 0.2312], ["Ge", 0.0014, 0.4986, 0.2312], ["Ge", 0.2486, 0.7514, 0.2312], ["Ge", 0.5014, 0.9986, 0.2312], ["Ge", 0.7486, 0.2514, 0.2312], ["Ge", 0.5014, 0.4986, 0.2312], ["Ge", 0.7486, 0.7514, 0.2312], ["Ge", 0.3736, 0.1236, 0.1926], ["Ge", 0.3736, 0.6236, 0.1926], ["Ge", 0.8736, 0.1236, 0.1926], ["Ge", 0.8736, 0.6236, 0.1926], ["Si", 0.1264, 0.3764, 0.1926], ["Si", 0.1264, 0.8764, 0.1926], ["Si", 0.6264, 0.3764, 0.1926], ["Si", 0.6264, 0.8764, 0.1926], ["Si", 0.2486, 0.9986, 0.1547], ["Si", 0.2486, 0.4986, 0.1547], ["Si", 0.7486, 0.9986, 0.1547], ["Si", 0.7486, 0.4986, 0.1547], ["Ge", 0.0014, 0.2514, 0.1547], ["Ge", 0.0014, 0.7514, 0.1547], ["Ge", 0.5014, 0.2514, 0.1547], ["Ge", 0.5014, 0.7514, 0.1547], ["Ge", 0.1264, 0.1236, 0.1161], ["Ge", 0.3736, 0.3764, 0.1161], ["Ge", 0.1264, 0.6236, 0.1161], ["Ge", 0.3736, 0.8764, 0.1161], ["Ge", 0.6264, 0.1236, 0.1161], ["Ge", 0.8736, 0.3764, 0.1161], ["Ge", 0.6264, 0.6236, 0.1161], ["Ge", 0.8736, 0.8764, 0.1161], ["Ge", 0.0024, 0.0009, 0.0757], ["Ge", 0.2486, 0.2507, 0.0748], ["Ge", 0.9995, 0.5028, 0.0765], ["Ge", 0.2529, 0.7491, 0.0779], ["Ge", 0.5031, 0.0051, 0.0747], ["Ge", 0.7492, 0.2497, 0.0774], ["Ge", 0.505, 0.5003, 0.0765], ["Ge", 0.749, 0.7565, 0.0737], ["Ge", 0.375, 0.1264, 0.0343], ["Ge", 0.3759, 0.6238, 0.0385], ["Ge", 0.877, 0.1322, 0.038], ["Ge", 0.8724, 0.623, 0.0356], ["Si", 0.1389, 0.3954, 0.0386], ["Si", 0.1385, 0.8803, 0.0407], ["Si", 0.6323, 0.3761, 0.0396], ["Si", 0.6432, 0.9018, 0.0348], ["Si", 0.2679, 0.9782, 0.999], ["Si", 0.2654, 0.5027, 0.9952], ["Si", 0.7745, 0.0231, 0.9919], ["Si", 0.7657, 0.4743, 0.9999], ["Ge", 0.9913, 0.2866, 0.0054], ["Ge", 0.0385, 0.7314, 0.0054], ["Ge", 0.4816, 0.2873, 0.0004], ["Ge", 0.4901, 0.7805, 0.008], ["Nb", 0.8821, 0.8326, 0.9342], ["O", 0.545, 0.5837, 0.6847], ["O", 0.8314, 0.1681, 0.7523], ["O", 0.9982, 0.5526, 0.9251], ["O", 0.7222, 0.7108, 0.4289], ["O", 0.2748, 0.779, 0.9156], ["O", 0.9043, 0.6734, 0.5868], ["O", 0.2911, 0.2285, 0.9262], ["O", 0.5303, 0.5761, 0.7914], ["O", 0.7208, 0.6129, 0.7225], ["O", 0.6269, 0.1937, 0.8766], ["Zr", 0.1408, 0.1449, 0.9249], ["Zr", 0.6432, 0.6157, 0.4661], ["O", 0.6563, 0.7109, 0.8322], ["O", 0.9579, 0.2855, 0.4855], ["O", 0.6562, 0.5978, 0.5933], ["O", 0.205, 0.6089, 0.7891], ["O", 0.8777, 0.3902, 0.9837], ["Zr", 0.7864, 0.3334, 0.7731], ["O", 0.6327, 0.7033, 0.519], ["Zr", 0.664, 0.6437, 0.928], ["O", 0.0674, 0.5211, 0.7356], ["O", 0.1442, 0.3038, 0.7384], ["O", 0.3874, 0.1598, 0.7037], ["O", 0.8885, 0.4617, 0.8697], ["O", 0.7405, 0.4817, 0.483], ["O", 0.2918, 0.8792, 0.5919], ["Zr", 0.2402, 0.706, 0.8316], ["O", 0.9221, 0.6488, 0.4935], ["O", 0.5014, 0.8309, 0.677], ["Nb", 0.6344, 0.7579, 0.6974], ["O", 0.5757, 0.7772, 0.7551], ["O", 0.7187, 0.749, 0.6531], ["O", 0.6011, 0.9639, 0.8492], ["Zr", 0.8056, 0.6222, 0.6279], ["O", 0.5329, 0.7349, 0.9625], ["O", 0.6303, 0.1309, 0.4034], ["O", 0.0377, 0.7734, 0.9568], ["O", 0.0529, 0.4827, 0.8226], ["O", 0.3269, 0.4177, 0.7625], ["O", 0.9778, 0.3336, 0.7789], ["Zr", 0.0236, 0.1559, 0.7582], ["O", 0.122, 0.6298, 0.4043], ["O", 0.0808, 0.0808, 0.7116], ["O", 0.847, 0.2768, 0.8318], ["Zr", 0.9955, 0.6452, 0.5409], ["Nb", 0.5357, 0.159, 0.6801], ["O", 0.5918, 0.0154, 0.7787], ["Nb", 0.916, 0.5638, 0.7183], ["O", 0.2126, 0.0959, 0.7693], ["O", 0.4571, 0.0112, 0.9205], ["O", 0.9792, 0.8382, 0.8892], ["Zr", 0.4328, 0.839, 0.9251], ["O", 0.894, 0.6734, 0.758], ["Nb", 0.3894, 0.8539, 0.4573], ["O", 0.0013, 0.4774, 0.534], ["O", 0.3578, 0.9073, 0.7455], ["Zr", 0.1618, 0.6474, 0.9313], ["O", 0.8399, 0.2749, 0.4126], ["O", 0.8808, 0.8683, 0.4021], ["Zr", 0.4543, 0.1838, 0.9124], ["O", 0.0496, 0.142, 0.821], ["Zr", 0.9144, 0.4629, 0.485], ["O", 0.4973, 0.0661, 0.6384], ["Zr", 0.2561, 0.1379, 0.826], ["O", 0.4787, 0.727, 0.4623], ["O", 0.6462, 0.0918, 0.7088], ["Zr", 0.9858, 0.8187, 0.7797], ["O", 0.3993, 0.6595, 0.5538], ["O", 0.4029, 0.7748, 0.8166], ["O", 0.7458, 0.8731, 0.7142], ["O", 0.1057, 0.8598, 0.8225], ["O", 0.5267, 0.8324, 0.5903], ["Nb", 0.4637, 0.8862, 0.7816], ["O", 0.8084, 0.6998, 0.8931], ["Zr", 0.5023, 0.4, 0.7867], ["Nb", 0.0105, 0.3238, 0.8356], ["O", 0.3986, 0.1889, 0.8584], ["O", 0.8826, 0.9389, 0.9768], ["O", 0.0397, 0.2612, 0.9587], ["Zr", 0.3027, 0.2369, 0.7454], ["O", 0.6169, 0.3823, 0.7431], ["O", 0.3781, 0.3683, 0.4041], ["Zr", 0.5149, 0.602, 0.8487], ["O", 0.8327, 0.4184, 0.7224], ["O", 0.6453, 0.5198, 0.8878], ["O", 0.1531, 0.6257, 0.9923], ["O", 0.5247, 0.4156, 0.8423], ["Zr", 0.7545, 0.9982, 0.7529], ["O", 0.1156, 0.6507, 0.8735], ["Zr", 0.7037, 0.3702, 0.8576], ["O", 0.3881, 0.0102, 0.8145], ["Zr", 0.9982, 0.2387, 0.4371], ["O", 0.5279, 0.2687, 0.9548], ["O", 0.0605, 0.2979, 0.8871], ["O", 0.1816, 0.0621, 0.8747], ["O", 0.9325, 0.6213, 0.6716], ["O", 0.0064, 0.0614, 0.4257], ["O", 0.4163, 0.2245, 0.7887], ["O", 0.7994, 0.2951, 0.9076], ["Nb", 0.1516, 0.4487, 0.7762], ["O", 0.2655, 0.8094, 0.4267], ["Nb", 0.6468, 0.4623, 0.6933], ["O", 0.3427, 0.8904, 0.5072], ["O", 0.366, 0.3942, 0.9999], ["O", 0.9177, 0.7032, 0.8263], ["O", 0.9638, 0.0794, 0.9076], ["Nb", 0.3013, 0.796, 0.5494], ["O", 0.7293, 0.1008, 0.9574], ["O", 0.781, 0.8506, 0.7922], ["O", 0.9934, 0.4457, 0.4319], ["O", 0.5408, 0.7356, 0.8937], ["O", 0.9423, 0.9862, 0.7687], ["O", 0.273, 0.9272, 0.6682], ["Zr", 0.1996, 0.9526, 0.7175], ["O", 0.1553, 0.7388, 0.5397], ["O", 0.5474, 0.5189, 0.431], ["O", 0.2665, 0.5177, 0.9497], ["Zr", 0.7357, 0.8611, 0.8518], ["O", 0.1893, 0.3115, 0.8138], ["O", 0.7539, 0.9213, 0.91], ["O", 0.7481, 0.4856, 0.8039], ["Nb", 0.5659, 0.6955, 0.565], ["Zr", 0.7816, 0.1081, 0.902], ["O", 0.1747, 0.2483, 0.4248], ["O", 0.103, 0.8242, 0.7386], ["O", 0.3722, 0.8802, 0.9851], ["Zr", 0.7097, 0.6638, 0.7817], ["Zr", 0.4127, 0.9105, 0.636], ["O", 0.8413, 0.0168, 0.8503], ["Zr", 0.5398, 0.1222, 0.8262], ["O", 0.3428, 0.5987, 0.8599], ["O", 0.569, 0.3195, 0.6717], ["Zr", 0.9453, 0.3816, 0.9232], ["O", 0.6408, 0.2665, 0.8054], ["O", 0.687, 0.5117, 0.965], ["O", 0.4739, 0.9672, 0.4303], ["Zr", 0.019, 0.9878, 0.8577], ["Nb", 0.9482, 0.6234, 0.8683], ["O", 0.1904, 0.0288, 0.965], ["O", 0.7904, 0.7262, 0.9607], ["O", 0.7517, 0.4707, 0.6538]]}, "structure_after_r2scan": {"lattice_angstrom": [[11.229, 0.0, 0.0], [0.0, 11.229, 0.0], [0.0, 0.0, 36.285]], "sites_fractional": [["Ge", 0.9764, 0.9807, 0.3843], ["Ge", 0.2669, 0.2821, 0.3853], ["Ge", 0.0248, 0.5158, 0.3877], ["Ge", 0.2251, 0.7295, 0.3824], ["Ge", 0.5287, 0.0291, 0.3866], ["Ge", 0.7392, 0.2278, 0.3798], ["Ge", 0.4908, 0.4764, 0.3903], ["Ge", 0.7727, 0.7675, 0.3852], ["Ge", 0.3715, 0.126, 0.3503], ["Ge", 0.3786, 0.6174, 0.3501], ["Ge", 0.8709, 0.1132, 0.3423], ["Ge", 0.8743, 0.618, 0.3491], ["Si", 0.1315, 0.3843, 0.3458], ["Si", 0.1242, 0.8789, 0.3475], ["Si", 0.6264, 0.3768, 0.3483], ["Si", 0.6291, 0.8785, 0.3491], ["Si", 0.2504, 0.9999, 0.3104], ["Si", 0.2529, 0.5036, 0.3085], ["Si", 0.7446, 0.9931, 0.3071], ["Si", 0.7486, 0.4978, 0.31], ["Ge", 0.0029, 0.2523, 0.3098], ["Ge", 0.0001, 0.7493, 0.31], ["Ge", 0.5003, 0.2513, 0.3103], ["Ge", 0.5009, 0.7515, 0.3114], ["Ge", 0.1264, 0.1236, 0.2708], ["Ge", 0.3736, 0.3764, 0.2708], ["Ge", 0.1264, 0.6236, 0.2708], ["Ge", 0.3736, 0.8764, 0.2708], ["Ge", 0.6264, 0.1236, 0.2708], ["Ge", 0.8736, 0.3764, 0.2708], ["Ge", 0.6264, 0.6236, 0.2708], ["Ge", 0.8736, 0.8764, 0.2708], ["Ge", 0.0014, 0.9986, 0.2312], ["Ge", 0.2486, 0.2514, 0.2312], ["Ge", 0.0014, 0.4986, 0.2312], ["Ge", 0.2486, 0.7514, 0.2312], ["Ge", 0.5014, 0.9986, 0.2312], ["Ge", 0.7486, 0.2514, 0.2312], ["Ge", 0.5014, 0.4986, 0.2312], ["Ge", 0.7486, 0.7514, 0.2312], ["Ge", 0.3736, 0.1236, 0.1926], ["Ge", 0.3736, 0.6236, 0.1926], ["Ge", 0.8736, 0.1236, 0.1926], ["Ge", 0.8736, 0.6236, 0.1926], ["Si", 0.1264, 0.3764, 0.1926], ["Si", 0.1264, 0.8764, 0.1926], ["Si", 0.6264, 0.3764, 0.1926], ["Si", 0.6264, 0.8764, 0.1926], ["Si", 0.2486, 0.9986, 0.1547], ["Si", 0.2486, 0.4986, 0.1547], ["Si", 0.7486, 0.9986, 0.1547], ["Si", 0.7486, 0.4986, 0.1547], ["Ge", 0.0014, 0.2514, 0.1547], ["Ge", 0.0014, 0.7514, 0.1547], ["Ge", 0.5014, 0.2514, 0.1547], ["Ge", 0.5014, 0.7514, 0.1547], ["Ge", 0.1264, 0.1236, 0.1161], ["Ge", 0.3736, 0.3764, 0.1161], ["Ge", 0.1264, 0.6236, 0.1161], ["Ge", 0.3736, 0.8764, 0.1161], ["Ge", 0.6264, 0.1236, 0.1161], ["Ge", 0.8736, 0.3764, 0.1161], ["Ge", 0.6264, 0.6236, 0.1161], ["Ge", 0.8736, 0.8764, 0.1161], ["Ge", 0.0002, 0.0006, 0.0765], ["Ge", 0.2469, 0.2496, 0.0751], ["Ge", 0.9976, 0.502, 0.0761], ["Ge", 0.2504, 0.7489, 0.0781], ["Ge", 0.4995, 0.0045, 0.0751], ["Ge", 0.7487, 0.2484, 0.0776], ["Ge", 0.5027, 0.4997, 0.0766], ["Ge", 0.7467, 0.7547, 0.0741], ["Ge", 0.3672, 0.1205, 0.0339], ["Ge", 0.3665, 0.6172, 0.0386], ["Ge", 0.8704, 0.1237, 0.0375], ["Ge", 0.8645, 0.6179, 0.0348], ["Si", 0.1319, 0.3877, 0.0377], ["Si", 0.1296, 0.8756, 0.0409], ["Si", 0.6249, 0.369, 0.0397], ["Si", 0.6321, 0.8938, 0.0347], ["Si", 0.2589, 0.9693, 0.9991], ["Si", 0.2575, 0.4932, 0.9954], ["Si", 0.7621, 0.0106, 0.9934], ["Si", 0.7591, 0.4637, 0.0003], ["Ge", 0.9852, 0.2749, 0.0054], ["Ge", 0.03, 0.7258, 0.0061], ["Ge", 0.4752, 0.2786, 0.0001], ["Ge", 0.4788, 0.7717, 0.0083], ["Nb", 0.8574, 0.8123, 0.9359], ["O", 0.5203, 0.5492, 0.6868], ["O", 0.8087, 0.1356, 0.7525], ["O", 0.978, 0.5364, 0.9263], ["O", 0.727, 0.706, 0.4267], ["O", 0.2542, 0.7597, 0.9146], ["O", 0.8598, 0.6437, 0.5839], ["O", 0.2722, 0.2113, 0.9227], ["O", 0.5127, 0.5451, 0.7916], ["O", 0.6993, 0.5782, 0.7231], ["O", 0.6086, 0.1674, 0.8767], ["Zr", 0.1238, 0.1266, 0.9243], ["Zr", 0.6592, 0.6136, 0.4672], ["O", 0.6338, 0.6853, 0.8322], ["O", 0.9568, 0.2799, 0.4842], ["O", 0.6141, 0.5532, 0.595], ["O", 0.1776, 0.5773, 0.7877], ["O", 0.87, 0.3775, 0.9844], ["Zr", 0.7672, 0.3004, 0.7736], ["O", 0.6116, 0.6709, 0.5233], ["Zr", 0.6389, 0.6213, 0.9287], ["O", 0.0425, 0.4858, 0.7341], ["O", 0.1259, 0.2706, 0.7369], ["O", 0.3628, 0.1157, 0.7044], ["O", 0.8581, 0.4523, 0.8727], ["O", 0.7283, 0.4529, 0.4768], ["O", 0.2775, 0.8626, 0.588], ["Zr", 0.2156, 0.6714, 0.831], ["O", 0.8506, 0.6438, 0.4913], ["O", 0.4813, 0.7998, 0.6771], ["Nb", 0.6111, 0.7237, 0.6978], ["O", 0.5577, 0.7448, 0.7554], ["O", 0.6932, 0.7097, 0.6532], ["O", 0.5783, 0.9348, 0.8498], ["Zr", 0.7711, 0.5822, 0.6262], ["O", 0.5139, 0.7178, 0.9625], ["O", 0.6329, 0.1345, 0.4029], ["O", 0.0169, 0.7592, 0.9567], ["O", 0.0383, 0.4397, 0.8215], ["O", 0.3061, 0.3861, 0.7623], ["O", 0.9584, 0.2969, 0.7771], ["Zr", 0.0035, 0.1214, 0.7558], ["O", 0.1207, 0.6322, 0.4029], ["O", 0.0624, 0.0474, 0.7099], ["O", 0.8312, 0.2547, 0.833], ["Zr", 0.9449, 0.654, 0.5361], ["Nb", 0.5105, 0.1219, 0.6804], ["O", 0.5728, 0.9821, 0.7791], ["Nb", 0.8912, 0.5314, 0.717], ["O", 0.193, 0.0614, 0.768], ["O", 0.4395, 0.9923, 0.9206], ["O", 0.952, 0.8049, 0.8887], ["Zr", 0.412, 0.8201, 0.925], ["O", 0.8743, 0.6452, 0.7562], ["Nb", 0.3963, 0.8542, 0.4562], ["O", 0.9888, 0.494, 0.5279], ["O", 0.3406, 0.8714, 0.7451], ["Zr", 0.1408, 0.6307, 0.932], ["O", 0.8466, 0.275, 0.4113], ["O", 0.883, 0.8668, 0.4011], ["Zr", 0.4379, 0.1639, 0.9118], ["O", 0.0287, 0.1067, 0.8199], ["Zr", 0.9007, 0.4487, 0.4809], ["O", 0.4748, 0.0336, 0.6377], ["Zr", 0.2399, 0.0997, 0.8253], ["O", 0.5049, 0.7447, 0.4621], ["O", 0.6235, 0.0554, 0.7083], ["Zr", 0.9661, 0.7873, 0.7788], ["O", 0.3604, 0.6433, 0.5521], ["O", 0.38, 0.7412, 0.8161], ["O", 0.7247, 0.8376, 0.7136], ["O", 0.0809, 0.8297, 0.8225], ["O", 0.5105, 0.7923, 0.594], ["Nb", 0.4445, 0.8513, 0.7816], ["O", 0.7771, 0.6836, 0.8938], ["Zr", 0.4815, 0.3695, 0.7874], ["Nb", 0.9982, 0.282, 0.8343], ["O", 0.3805, 0.1545, 0.8572], ["O", 0.8638, 0.92, 0.9777], ["O", 0.025, 0.2451, 0.9577], ["Zr", 0.2838, 0.2035, 0.7456], ["O", 0.5961, 0.3476, 0.7441], ["O", 0.3822, 0.3705, 0.4043], ["Zr", 0.4918, 0.5754, 0.8489], ["O", 0.8088, 0.3854, 0.7222], ["O", 0.6192, 0.4969, 0.8879], ["O", 0.1451, 0.6223, 0.9921], ["O", 0.504, 0.3868, 0.8427], ["Zr", 0.7331, 0.9644, 0.7522], ["O", 0.0931, 0.625, 0.873], ["Zr", 0.685, 0.348, 0.8584], ["O", 0.3693, 0.9762, 0.8136], ["Zr", 0.0026, 0.2336, 0.4353], ["O", 0.511, 0.2488, 0.954], ["O", 0.0353, 0.2751, 0.8865], ["O", 0.1604, 0.0348, 0.8742], ["O", 0.9031, 0.582, 0.6696], ["O", 0.0089, 0.059, 0.4245], ["O", 0.4005, 0.1915, 0.7879], ["O", 0.7812, 0.2734, 0.9076], ["Nb", 0.1304, 0.4145, 0.7743], ["O", 0.2835, 0.7955, 0.4242], ["Nb", 0.6219, 0.4268, 0.6945], ["O", 0.325, 0.8699, 0.5052], ["O", 0.3694, 0.3952, 0.9984], ["O", 0.8932, 0.6662, 0.8253], ["O", 0.9467, 0.0509, 0.908], ["Nb", 0.265, 0.7802, 0.5454], ["O", 0.7176, 0.0867, 0.9582], ["O", 0.7634, 0.8216, 0.7929], ["O", 0.9919, 0.4499, 0.4312], ["O", 0.5134, 0.7104, 0.8935], ["O", 0.9215, 0.9531, 0.7656], ["O", 0.2529, 0.8901, 0.6669], ["Zr", 0.1835, 0.9203, 0.7163], ["O", 0.1088, 0.7425, 0.5375], ["O", 0.5477, 0.5295, 0.4313], ["O", 0.2475, 0.5025, 0.9498], ["Zr", 0.7143, 0.8351, 0.8528], ["O", 0.1742, 0.271, 0.8108], ["O", 0.7325, 0.9033, 0.9111], ["O", 0.7292, 0.4556, 0.8042], ["Nb", 0.5304, 0.6575, 0.5662], ["Zr", 0.7646, 0.0872, 0.9031], ["O", 0.1762, 0.2507, 0.4229], ["O", 0.085, 0.7948, 0.7382], ["O", 0.3602, 0.8689, 0.9849], ["Zr", 0.693, 0.6322, 0.783], ["Zr", 0.3931, 0.8775, 0.6345], ["O", 0.8217, 0.9902, 0.8508], ["Zr", 0.5226, 0.0925, 0.826], ["O", 0.3188, 0.5635, 0.8583], ["O", 0.5403, 0.2829, 0.674], ["Zr", 0.9234, 0.3659, 0.9237], ["O", 0.6234, 0.2375, 0.8063], ["O", 0.6836, 0.4899, 0.9635], ["O", 0.4683, 0.9787, 0.4303], ["Zr", 0.9981, 0.9576, 0.8587], ["Nb", 0.9225, 0.6091, 0.8708], ["O", 0.1814, 0.0165, 0.9645], ["O", 0.7643, 0.7091, 0.9619], ["O", 0.7222, 0.4309, 0.6542]]}, "definitions": "The barrier for holes is the channel's valence edge less the insulator's, and that for electrons is the insulator's conduction edge less the channel's. By our own rule, the glass's valence edge passes over one filled level for every 20 anions, which in oxides usually puts it 0.2 to 0.7 eV under the highest, and with nitrogen can put it further. Its conduction edge passes over up to as many empty levels that are spread over fewer than ten atoms.", "run_times": ["r²SCAN and HSE06 on the channel's crystal in our DFT code (8 atoms): 227 s on 16 vCPUs (AMD EPYC).", "melt, quench and vibrations of the glass with PET-MAD, 6 runs (104 atoms): 1,535 to 2,185 s each on 4 vCPUs (AMD EPYC).", "r²SCAN relaxation of the glass in our DFT code, 6 runs (104 atoms): 171 to 678 s each on 16 vCPUs (AMD EPYC, Intel Xeon).", "levels of the glass in our DFT code, once with HSE06 and twice with dielectric-dependent PBE0, 6 runs (104 atoms): 225 to 460 s each on 16 vCPUs (AMD EPYC, Intel Xeon).", "melt and quench of the insulator on the channel with PET-MAD, 10 runs (230 atoms): 650 to 1,394 s each on 16 vCPUs (AMD EPYC, Intel Xeon).", "r²SCAN relaxation of the stack in our DFT code, 10 runs (230 atoms): 234 to 613 s each on 16 vCPUs (AMD EPYC, Intel Xeon)."]}